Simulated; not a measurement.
{"formula": "Sr2SiO3Cl2", "space_group": "I4/m", "property": "surface energy and band edges", "of": {"face": "(1 1 0)", "termination": "half a plane of Cl, with 2 O at 1.00 Å beneath it as cut"}, "method": {"name": "r²SCAN on a slab, with HSE06 for the band edges that are marked so", "program": "dft", "known_error": "In our tests on ten faces, ionisation energies were on average 0.4 eV off in HSE06 and 0.8 in r²SCAN, and up to 1.1 and 1.7 too low (MgO), and seven faces' affinities 0.3 and 0.4 eV off on average, and up to 0.9 and 1.2; the surface energy is untested."}, "notes": ["The band edges are the crystal's own, and leave out the face's states in the gap.", "The cut leaves half of one plane on each side, and a face that ends in a whole plane can have very different values.", "The slab is bare and stoichiometric. A learned potential (PET-OMat) chose its cut and starting positions, from which r²SCAN relaxed it, with its middle held. A reconstruction may have been missed.", "The remaining notes are on the crystal's structure and ground state.", "The gap in r²SCAN is typically 20 to 30% too narrow, by our tests."], "structure": {"cell": {"a": 11.207, "c": 9.528}, "sites": [["Sr", "16i", 0.0823, 0.2512, 0.2304], ["Si", "8h", 0.3179, 0.4044, 0], ["O", "8h", 0.3366, 0.5508, 0], ["O", "16i", 0.1281, 0.7549, 0.3538], ["Cl", "4d", 0, 0.5, 0.25], ["Cl", "4e", 0, 0, 0.2029], ["Cl", "8h", 0.1, 0.7453, 0]], "relaxed_in": "r²SCAN", "starting_structure": "a calculated one from the Materials Project", "slab": {"atoms": 96, "thickness_A": 23.8, "surface_cell": {"a": 9.25, "b": 9.25, "gamma": 118.0}}}, "values": {"surface_energy_J_per_m2": 0.55, "ionisation_energy_eV": 7.62, "electron_affinity_eV": 1.74, "ionisation_energy_hse06_eV": 8.28, "electron_affinity_hse06_eV": 1.59, "gap_at_face_eV": 5.17, "filled_surface_states_above_valence_top_eV": 0.53, "empty_surface_states_below_conduction_bottom_eV": 0.19, "tensile_surface_stress_averaged_over_directions_N_per_m": 0.6, "outer_atoms_move_out_from_slab_middle_A": {"Cl": 0.09}}, "ground_state": {"method": "r²SCAN", "program": "dft", "energy_above_hull_meV_per_atom": 0, "magnetic_order": "none"}, "notes_on_the_results": {"notes": ["The cut breaks 5.3 Sr–Cl (2.94 Å) and 5.3 Sr–O (2.49 Å) bonds per nm², besides 5.3 Sr–Cl (3.57 Å) contacts, for the two new faces together."]}, "run_times": {"this_property": ["The learned potential PET-OMat, first guess at the structure, which DFT may not use (32 atoms): 17 s on 4 vCPUs (AMD EPYC).", "The learned potential PET-OMat, screening and relaxations of candidate slabs, 3 runs (at most 128 atoms): from 5.2 min (1 face) to 21 min (13 faces) on 16 vCPUs (AMD EPYC), summing to 32 min.", "r²SCAN relaxation in a fixed cell, 8 runs (4 k-points, cell with vacuum): from 33 s (64 atoms, 6 steps) to 75 s (96 atoms, 10 steps) on 16 vCPUs (AMD EPYC), summing to 6.9 min.", "r²SCAN single point, 12 runs (cell with vacuum): from 15 s (64 atoms, 6 k-points) to 62 s (96 atoms, 9 k-points) on 16 vCPUs (AMD EPYC), summing to 5.8 min.", "r²SCAN single point, 3 runs (32 atoms): from 30 s to 57 s (both of those: 36 k-points) on 4 vCPUs (AMD EPYC), summing to 2.2 min.", "r²SCAN single point with band energies, 4 runs (96 atoms, cell with vacuum): from 88 s (6 k-points, bands at 12 k-points) to 2.2 min (9 k-points, bands at 14 k-points) on 16 vCPUs (AMD EPYC), summing to 7.4 min.", "r²SCAN single point with band energies, 2 runs (32 atoms, bands at 1 k-point): 10 s (2×2×2 k-mesh) and 12 s (3×3×3 k-mesh) on 4 vCPUs (AMD EPYC).", "HSE06 single point with band energies (32 atoms, 2×2×2 k-mesh, bands at 1 k-point): 19 s on 16 vCPUs (AMD EPYC).", "HSE06 single point, 4 runs (64 atoms, 4 k-points, cell with vacuum): 1.7 to 2.3 min each on 16 vCPUs (AMD EPYC), summing to 7.8 min.", "Together these used 16 vCPU-hours.", "These runs were for 4 cuts of its faces together."]}}